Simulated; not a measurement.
{"formula": "Si2ON2", "space_group": "Cmc2_1", "property": "a dopant's or impurity's charge states, levels and formation energy", "of": {"defect": "Rh on Si's site"}, "series": ["Guests on Si's site in Si2ON2 (Cmc2_1)", "Rh on Si's site in different crystals"], "results": {"r²SCAN": {"method": {"name": "r²SCAN supercell at one k-point, searched from several starting structures in PBEsol, corrected for its size, and set against HSE06's band edges, with the energies of the states that are stable or nearly so from a larger supercell of 160 atoms", "program": "VASP 6.6.1 for the supercells and the alignment of the band edges, and our DFT code for the host's permittivities, gap in HSE06 and competing phases, with our own scripts for the search, the relaxations and the size correction", "known_error": "As it's run here, against 33 measured levels of 4d and 5d metals on a site (21 in Si or Ge), this method was 0.18 eV off on average, or 14% of the gap (35% at worst), and mostly too high, where guessing mid-gap is 26% off. Any that it didn't find in the gap (5) count as at its edge. That passed our mark. The tests of the method as it's run here weren't blind: the calculation, and our rules for which values count, were refined after results on those cases had been seen, though nothing was fitted to them. Formation energies were checked only for 8 interstitial 3d metals in Si, and were 0.43 eV (16%) from measured ones on average, and mostly too low.", "formation_energies": "They are VASP's, all lowered by 0.06 eV, which is our DFT code's difference from it on single points at a charge of −1, each with its own elements. That is because VASP's PAW files here are lighter."}, "values": {"host_band_gap_in_HSE06_eV": 6.62, "stable_charges": [1, 0, -1, -2, -3, -4], "transition_levels": [{"charges": "+1/0", "above_valence_band_eV": 1.67, "below_conduction_band_eV": 4.95}, {"charges": "0/-1", "above_valence_band_eV": 3.06, "below_conduction_band_eV": 3.55}, {"charges": "-1/-2", "above_valence_band_eV": 4.33, "below_conduction_band_eV": 2.28}, {"charges": "-2/-3", "above_valence_band_eV": 5.08, "below_conduction_band_eV": 1.53}, {"charges": "-3/-4", "above_valence_band_eV": 6.0, "below_conduction_band_eV": 0.62}], "formation_energy_with_fermi_level_at_valence_band_top_eV": {"+2": 5.1, "+1": 5.0, "0": 6.67, "-1": 9.73, "-2": 14.06, "-3": 19.15, "-4": 25.14}, "formation_energy_with_fermi_level_in_mid_gap_eV": 6.42, "growth_for_these_energies": {"favours_the_defect": "most", "chemical_potentials_from_elements_at_0_K_eV": {"Rh": -0.3, "Si": -1.69}, "in_equilibrium_with": ["N₂ gas at 1000 K and 1 bar", "solid Rh₃Si₂ from the Materials Project", "solid SiO₂ from the Materials Project"]}, "unpaired_electrons": {"+1": 0, "0": 1, "-1": null, "-2": null, "-3": 2, "-4": 1}, "capture_of_a_carrier": {"charge_before": 0, "captures": "electron", "zero_phonon_line_eV": 3.55, "relaxation_energy_eV": 0.91, "mean_phonon_energy_meV": 82, "huang_rhys_factor": null, "classical_barrier_to_nonradiative_capture_eV": 1.93, "emission_peak_if_radiative_eV": 2.65, "emission_width_at_300_K_eV": 0.67}}, "bader_charges": {"method": "Bader's partition of r²SCAN's density in our DFT code, on VASP's structures and spins, in units of e. They are usually much smaller than formal charges.", "by_the_cell's_charge": {"+1": {"guest": 1.43, "atom_that_it_replaces": 3.26, "nearest_neighbours": [{"element": "O", "count": 1, "mean_charge": -1.19, "in_the_perfect_crystal": -1.7}, {"element": "N", "count": 3, "mean_charge": -1.77, "in_the_perfect_crystal": -2.41}]}, "0": {"guest": 1.3, "atom_that_it_replaces": 3.26, "nearest_neighbours": [{"element": "O", "count": 1, "mean_charge": -1.32, "in_the_perfect_crystal": -1.7}, {"element": "N", "count": 3, "mean_charge": -1.91, "in_the_perfect_crystal": -2.41}]}, "−1": {"guest": 1.11, "atom_that_it_replaces": 3.26, "nearest_neighbours": [{"element": "O", "count": 1, "mean_charge": -1.44, "in_the_perfect_crystal": -1.7}, {"element": "N", "count": 3, "mean_charge": -2.04, "in_the_perfect_crystal": -2.41}]}, "−2": {"guest": 0.81, "atom_that_it_replaces": 3.26, "nearest_neighbours": [{"element": "O", "count": 1, "mean_charge": -1.48, "in_the_perfect_crystal": -1.7}, {"element": "N", "count": 3, "mean_charge": -2.15, "in_the_perfect_crystal": -2.41}]}, "−3": {"guest": 0.37, "atom_that_it_replaces": 3.26, "nearest_neighbours": [{"element": "Si", "count": 1, "mean_charge": 2.95, "in_the_perfect_crystal": 3.26}, {"element": "O", "count": 1, "mean_charge": -1.52, "in_the_perfect_crystal": -1.7}, {"element": "N", "count": 3, "mean_charge": -2.2, "in_the_perfect_crystal": -2.41}]}, "−4": {"guest": -0.03, "atom_that_it_replaces": 3.26, "nearest_neighbours": [{"element": "Si", "count": 1, "mean_charge": 2.83, "in_the_perfect_crystal": 3.26}, {"element": "O", "count": 1, "mean_charge": -1.53, "in_the_perfect_crystal": -1.7}, {"element": "N", "count": 3, "mean_charge": -2.27, "in_the_perfect_crystal": -2.41}]}}}, "second_code": {"method": "Our DFT code repeated the stable states in r²SCAN as single points on VASP's structures and spins, with its own PAW files and its own energies of the elements. It then searched each for a lower electronic state, with the spin free and the atoms held. The structures, the band edges, any change in a larger supercell and any hydrogen-like estimate are taken from the first calculation, so those aren't checked.", "levels_above_valence_band": {"(+1/0)": {"VASP_eV": 1.67, "dft_eV": 1.68, "difference_as_percent_of_the_gap": 0.2}, "(0/−1)": {"VASP_eV": 3.06, "dft_eV": 3.07, "difference_as_percent_of_the_gap": 0.1}, "(−1/−2)": {"VASP_eV": 4.33, "dft_eV": 4.29, "difference_as_percent_of_the_gap": -0.6}, "(−2/−3)": {"VASP_eV": 5.08, "dft_eV": 5.07, "difference_as_percent_of_the_gap": -0.2}, "(−3/−4)": {"VASP_eV": 6.0, "dft_eV": 5.99, "difference_as_percent_of_the_gap": -0.1}}, "formation_energy_from_the_elements_in_mid_gap": {"VASP_eV": 7.87, "dft_eV": 7.81, "difference_as_percent": -0.8}, "search_by_charge": {"+1": "It found no state more than 0.05 eV lower.", "0": "It found no state more than 0.05 eV lower.", "−1": "It found no state more than 0.05 eV lower.", "−2": "It found no state more than 0.05 eV lower.", "−3": "It found no state more than 0.05 eV lower.", "−4": "It found no state more than 0.05 eV lower."}}, "g0w0": {"method": "Our DFT code ran G₀W₀ from r²SCAN, without spin–orbit coupling, on the host's own cell, with a k-mesh of 3×3×3, and on the defect's closed shells, with the supercell's 80 sites and one k-point. A closed shell's quasiparticle gives the level with the atoms held, and our own code corrects that for the cell's size, taking its charge as a point. VASP's energy of the relaxation that follows is added where an electron leaves, and subtracted where one arrives. A level that takes several electrons at once is the mean of its steps. These levels weren't converged in the cell's size or checked against measurements, and a d or f level can depend strongly on the functional from which G₀W₀ starts.", "host's_gap_eV": 7.62, "levels": {"(+1/0)": {"r²SCAN's_level_as_percent_of_HSE06's_gap": 25, "G₀W₀'s_level_above_its_valence_band_eV": 1.94, "as_percent_of_its_gap": 25, "steps": [{"from_charge": 1, "to_charge": 0, "G₀W₀'s_level_with_the_atoms_held_eV": 2.76, "r²SCAN's_relaxation_energy_eV": 0.85, "change_in_a_larger_supercell_eV": 0.04}]}, "(0/−1)": {"r²SCAN's_level_as_percent_of_HSE06's_gap": 46, "G₀W₀'s_level_above_its_valence_band_eV": 3.55, "as_percent_of_its_gap": 47, "steps": [{"from_charge": -1, "to_charge": 0, "G₀W₀'s_level_with_the_atoms_held_eV": 2.56, "r²SCAN's_relaxation_energy_eV": 0.91, "change_in_a_larger_supercell_eV": 0.09}]}, "(−1/−2)": {"r²SCAN's_level_as_percent_of_HSE06's_gap": 66, "G₀W₀'s_level_above_its_valence_band_eV": 4.73, "as_percent_of_its_gap": 62, "steps": [{"from_charge": -1, "to_charge": -2, "G₀W₀'s_level_with_the_atoms_held_eV": 5.73, "r²SCAN's_relaxation_energy_eV": 0.85, "change_in_a_larger_supercell_eV": -0.14}]}}}}, "HSE06": {"method": {"name": "HSE06 supercell at one k-point, with the atoms relaxed from where r²SCAN left them after a search in PBEsol, and also from where the other hybrid did, and corrected for its size, with r²SCAN's changes of energy in a larger supercell of 160 atoms", "program": "Our DFT code, after the semilocal runs in VASP 6.6.1, with our own scripts for the search, the relaxations and the size correction", "known_error": "As it's run here, against 33 measured levels of 4d and 5d metals on a site (21 in Si or Ge), this method was 0.12 eV off on average, or 10% of the gap (32% at worst), and mostly too high, where guessing mid-gap is 26% off. Any that it didn't find in the gap (6) count as at its edge. That passed our mark. The tests of the method as it's run here weren't blind: the calculation, and our rules for which values count, were refined after results on those cases had been seen, though nothing was fitted to them."}, "values": {"host_band_gap_eV": 6.6, "stable_charges": [1, 0, -1, -2, -3, -4], "transition_levels": [{"charges": "+1/0", "above_valence_band_eV": 1.34, "below_conduction_band_eV": 5.26}, {"charges": "0/-1", "above_valence_band_eV": 2.75, "below_conduction_band_eV": 3.85}, {"charges": "-1/-2", "above_valence_band_eV": 4.14, "below_conduction_band_eV": 2.45}, {"charges": "-2/-3", "above_valence_band_eV": 5.2, "below_conduction_band_eV": 1.4}, {"charges": "-3/-4", "above_valence_band_eV": 5.9, "below_conduction_band_eV": 0.69}], "capture_of_a_carrier": {"charge_before": 0, "captures": "electron", "zero_phonon_line_eV": 3.85, "relaxation_energy_eV": 0.99, "mean_phonon_energy_meV": 88, "huang_rhys_factor": null, "classical_barrier_to_nonradiative_capture_eV": 2.05, "emission_peak_if_radiative_eV": 2.85, "emission_width_at_300_K_eV": 0.72}}}, "DD-RSH-CAM": {"method": {"name": "DD-RSH-CAM supercell at one k-point, with the atoms relaxed from where r²SCAN left them after a search in PBEsol, and corrected for its size, with r²SCAN's changes of energy in a larger supercell of 160 atoms", "program": "Our DFT code, after the semilocal runs in VASP 6.6.1, with our own scripts for the search, the relaxations and the size correction", "known_error": "As it's run here, against 31 measured levels of 4d and 5d metals on a site (21 in Si or Ge), this method was 0.17 eV off on average, or 13% of the gap (32% at worst), and mostly too high, where guessing mid-gap is 25% off. Any that it didn't find in the gap (6) count as at its edge. That passed our mark. It gave no value for 2 more. The tests of the method as it's run here weren't blind: the calculation, and our rules for which values count, were refined after results on those cases had been seen, though nothing was fitted to them."}, "values": {"host_band_gap_eV": 8.13, "stable_charges": [1, 0, -1, -2, -3, -4], "further_charges_may_be_stable": true, "transition_levels": [{"charges": "+1/0", "above_valence_band_eV": 1.9, "below_conduction_band_eV": 6.22}, {"charges": "0/-1", "above_valence_band_eV": 3.49, "below_conduction_band_eV": 4.63}, {"charges": "-1/-2", "above_valence_band_eV": 4.85, "below_conduction_band_eV": 3.27}, {"charges": "-2/-3", "above_valence_band_eV": 6.56, "below_conduction_band_eV": 1.57}, {"charges": "-3/-4", "above_valence_band_eV": 7.13, "below_conduction_band_eV": 1.0}], "capture_of_a_carrier": {"charge_before": 0, "captures": "electron", "zero_phonon_line_eV": 4.63, "relaxation_energy_eV": 1.09, "mean_phonon_energy_meV": 93, "huang_rhys_factor": null, "classical_barrier_to_nonradiative_capture_eV": 2.9, "emission_peak_if_radiative_eV": 3.55, "emission_width_at_300_K_eV": 0.77}}}}, "agreement": "The functionals r²SCAN, HSE06 and DD-RSH-CAM agree that this defect can turn positive (a donor level) or negative (an acceptor level), and that it is stable at a charge of +1, 0, −1, −2, −3 and −4. A level counts here however deep it is, and needn't dope the crystal. Further charges may be stable in DD-RSH-CAM. Of the levels that can be compared, (+1/0) differs most: r²SCAN, HSE06 and DD-RSH-CAM put it 25%, 20% and 23% of the way up their gaps, and differ by 5% of the gap. These results aren't independent: the hybrids start from r²SCAN's structures and spins, or from each other's, and try no other charge, and r²SCAN takes HSE06's band edges. At a charge of +3 the two hybrids ended in different structures. Each tried the other's only where its notes say so, and no value of r²SCAN's comes from either. At a charge of +3 their spins differ, with a net moment of 0 μB in r²SCAN, 0 μB in HSE06 and 2 μB in DD-RSH-CAM. At a charge of −2 their spins differ, with a net moment of 1 μB in r²SCAN, 1 μB in HSE06 and 3 μB in DD-RSH-CAM.", "formation_energy_from_the_elements_in_mid_gap": {"about": "The guest comes from its element at 0 K, and any atom that it replaces returns to its own, so no compound limits their chemical potentials. The Fermi level is in the middle of HSE06's gap, and each method has its own lowest charge there. The elements have r²SCAN's structures and magnetic orders in each method, but for weak moments and moves worth under 0.05 eV, and any change that r²SCAN found in a larger supercell is added in each. Unless it's noted otherwise, the r²SCAN and rev-vdW-DF2 values are VASP's, shifted by our DFT code's difference from it on single points in r²SCAN. The HSE06 value comes from the same code and supercells as its levels, with no dispersion forces. The rev-vdW-DF2 value comes from single points in VASP on r²SCAN's structures and spins, at each charge within 0.5 eV of the lowest in r²SCAN. HSE06's and rev-vdW-DF2's formation energies haven't been checked against measurements. HSE06's value rests on elemental Rh, and a hybrid is poorly suited to a metal with partly filled d bands.", "r²SCAN": {"program": "VASP, shifted towards our DFT code", "charge": -1, "energy_eV": 7.81}, "HSE06": {"program": "our DFT code", "charge": -1, "energy_eV": 7.31, "by_charge_with_fermi_level_at_valence_band_top_eV": {"+1": 6.52, "0": 7.86, "−1": 10.61, "−2": 14.75, "−3": 19.95, "−4": 25.85}}, "rev-vdW-DF2": {"program": "VASP, shifted towards our DFT code", "charge": -1, "energy_eV": 7.56}, "agreement": {"on_the_sign": "they agree", "spread_eV": 0.5, "spread_as_percent_of_the_mean_size": 7}}, "explaining_quantities": {"about": "These are for the first supercell, and the charges that came out stable, except those whose energy is only an estimate. Each functional relaxes from the last one's structure, and stops once it's predicted to gain under 8 meV more (16 in r²SCAN, after its first step), so distances may be a few hundredths of an Å off its own minimum, or still the last one's. One k-point can split bonds that should be equal, by as much as 6% for a soft centre in a narrow gap, and so a splitting of that size doesn't show a real distortion. A guest's move off its site may be false too. Orbitals are Kohn–Sham ones at the supercell's one k-point, which misses the band edges, and count from that functional's own valence-band top with no correction for the cell's charge, so they aren't transition levels. The nearest atoms needn't all be bonded.", "host_band_edges_on_r²SCAN's_structure_with_the_mean_potentials_aligned": {"r²SCAN": {"valence_band_top_eV": 0.0, "conduction_band_bottom_eV": 5.63}, "HSE06": {"valence_band_top_eV": -0.72, "conduction_band_bottom_eV": 5.9}}, "host_static_permittivity_in_r²SCAN_principal_values": [5.4, 6.1, 6.5], "r²SCAN": {"moments_and_shares": "within VASP's atomic spheres", "nearest_atoms_of_the_replaced_atom_Å": {"O": [1.62], "N": [1.72, 1.72, 1.73]}, "by_charge": {"+1": {"nearest_atoms_Å": {"O": [1.82], "N": [1.88, 1.9, 1.93]}, "guest_off_its_site_Å": 0.21, "largest_move_of_a_host_atom_Å": 0.47, "the_cell's_moment_μB": 0, "highest_filled_orbital": {"eV": 0.04, "percent_on_the_guest": 37}, "lowest_empty_orbital": {"eV": 1.38, "percent_on_the_guest": 56}}, "0": {"nearest_atoms_Å": {"O": [1.91], "N": [1.94, 1.95, 1.95]}, "guest_off_its_site_Å": 0.29, "largest_move_of_a_host_atom_Å": 0.63, "the_cell's_moment_μB": 1, "moment_on_the_guest_μB": 0.58, "highest_filled_orbital": {"eV": 1.01, "percent_on_the_guest": 53}, "lowest_empty_orbital": {"eV": 2.1, "percent_on_the_guest": 64}}, "-1": {"is_settled": false, "nearest_atoms_Å": {"N": [1.99, 2.0, 2.02], "O": [2.0]}, "guest_off_its_site_Å": 0.42, "largest_move_of_a_host_atom_Å": 0.75, "the_cell's_moment_μB": 0, "highest_filled_orbital": {"eV": 1.87, "percent_on_the_guest": 67}, "lowest_empty_orbital": {"eV": 3.0, "percent_on_the_guest": 70}}, "-2": {"is_settled": false, "nearest_atoms_Å": {"N": [2.0, 2.07, 2.16], "O": [2.04]}, "guest_off_its_site_Å": 0.57, "largest_move_of_a_host_atom_Å": 1.03, "the_cell's_moment_μB": 1, "moment_on_the_guest_μB": 0.7, "highest_filled_orbital": {"eV": 2.56, "percent_on_the_guest": 67}, "lowest_empty_orbital": {"eV": 3.85, "percent_on_the_guest": 68}}, "-3": {"nearest_atoms_Å": {"N": [2.04, 2.14, 2.2], "O": [2.13], "Si": [2.3]}, "guest_off_its_site_Å": 0.69, "largest_move_of_a_host_atom_Å": 1.45, "the_cell's_moment_μB": 2, "moment_on_the_guest_μB": 1.26, "highest_filled_orbital": {"eV": 2.62, "percent_on_the_guest": 62}, "lowest_empty_orbital": {"eV": 3.73, "percent_on_the_guest": 78}}, "-4": {"nearest_atoms_Å": {"N": [2.09, 2.21, 2.34], "O": [2.11], "Si": [2.19]}, "guest_off_its_site_Å": 0.73, "largest_move_of_a_host_atom_Å": 1.53, "the_cell's_moment_μB": 1, "moment_on_the_guest_μB": 0.68, "highest_filled_orbital": {"eV": 3.21, "percent_on_the_guest": 82}, "lowest_empty_orbital": {"eV": 4.59, "percent_on_the_guest": 81}}}}, "HSE06": {"moments_and_shares": "Hirshfeld's and Voronoi's, in our DFT code", "nearest_atoms_of_the_replaced_atom_Å": {"O": [1.62], "N": [1.72, 1.72, 1.73]}, "by_charge": {"+1": {"nearest_atoms_Å": {"O": [1.79], "N": [1.85, 1.87, 1.91]}, "guest_off_its_site_Å": 0.2, "largest_move_of_a_host_atom_Å": 0.43, "the_cell's_moment_μB": 0, "highest_filled_orbital": {"eV": -0.09, "percent_on_the_guest": 16}, "lowest_empty_orbital": {"eV": 2.42, "percent_on_the_guest": 44}}, "0": {"nearest_atoms_Å": {"O": [1.88], "N": [1.92, 1.92, 1.93]}, "guest_off_its_site_Å": 0.27, "largest_move_of_a_host_atom_Å": 0.58, "the_cell's_moment_μB": 1, "moment_on_the_guest_μB": 0.58, "highest_filled_orbital": {"eV": 0.83, "percent_on_the_guest": 34}, "lowest_empty_orbital": {"eV": 3.2, "percent_on_the_guest": 51}}, "-1": {"nearest_atoms_Å": {"O": [1.96], "N": [1.97, 1.98, 2.0]}, "guest_off_its_site_Å": 0.4, "largest_move_of_a_host_atom_Å": 0.7, "the_cell's_moment_μB": 0, "highest_filled_orbital": {"eV": 1.66, "percent_on_the_guest": 46}, "lowest_empty_orbital": {"eV": 4.2, "percent_on_the_guest": 56}}, "-2": {"nearest_atoms_Å": {"O": [1.99], "N": [2.0, 2.08, 2.14]}, "guest_off_its_site_Å": 0.5, "largest_move_of_a_host_atom_Å": 0.86, "the_cell's_moment_μB": 1, "moment_on_the_guest_μB": 0.75, "highest_filled_orbital": {"eV": 2.67, "percent_on_the_guest": 53}, "lowest_empty_orbital": {"eV": 5.33, "percent_on_the_guest": 55}}, "-3": {"nearest_atoms_Å": {"N": [2.03, 2.13, 2.19], "O": [2.1], "Si": [2.32]}, "guest_off_its_site_Å": 0.67, "largest_move_of_a_host_atom_Å": 1.42, "the_cell's_moment_μB": 2, "moment_on_the_guest_μB": 1.35, "highest_filled_orbital": {"eV": 2.71, "percent_on_the_guest": 45}, "lowest_empty_orbital": {"eV": 5.0, "percent_on_the_guest": 60}}, "-4": {"nearest_atoms_Å": {"N": [2.08, 2.2, 2.34], "O": [2.09], "Si": [2.18]}, "guest_off_its_site_Å": 0.73, "largest_move_of_a_host_atom_Å": 1.52, "the_cell's_moment_μB": 1, "moment_on_the_guest_μB": 0.73, "highest_filled_orbital": {"eV": 3.19, "percent_on_the_guest": 52}, "lowest_empty_orbital": {"eV": 5.82, "percent_on_the_guest": 59}}}}, "DD-RSH-CAM": {"moments_and_shares": "Hirshfeld's and Voronoi's, in our DFT code", "nearest_atoms_of_the_replaced_atom_Å": {"O": [1.61], "N": [1.72, 1.72, 1.73]}, "by_charge": {"+3": {"is_settled": false, "nearest_atoms_Å": {"O": [1.77], "N": [1.81, 1.83, 1.9]}, "guest_off_its_site_Å": 0.18, "largest_move_of_a_host_atom_Å": 0.38, "the_cell's_moment_μB": 2, "moment_on_the_guest_μB": 0.04, "highest_filled_orbital": {"eV": -0.15, "percent_on_the_guest": 0}, "lowest_empty_orbital": {"eV": 2.97, "percent_on_the_guest": 18}}, "+1": {"nearest_atoms_Å": {"O": [1.77], "N": [1.83, 1.86, 1.89]}, "guest_off_its_site_Å": 0.18, "largest_move_of_a_host_atom_Å": 0.41, "the_cell's_moment_μB": 0, "highest_filled_orbital": {"eV": -0.19, "percent_on_the_guest": 5}, "lowest_empty_orbital": {"eV": 4.11, "percent_on_the_guest": 45}}, "0": {"nearest_atoms_Å": {"O": [1.86], "N": [1.9, 1.92, 1.92]}, "guest_off_its_site_Å": 0.24, "largest_move_of_a_host_atom_Å": 0.57, "the_cell's_moment_μB": 1, "moment_on_the_guest_μB": 0.64, "highest_filled_orbital": {"eV": 0.49, "percent_on_the_guest": 26}, "lowest_empty_orbital": {"eV": 4.94, "percent_on_the_guest": 49}}, "-1": {"nearest_atoms_Å": {"O": [1.94], "N": [1.96, 1.97, 2.0]}, "guest_off_its_site_Å": 0.38, "largest_move_of_a_host_atom_Å": 0.7, "the_cell's_moment_μB": 0, "highest_filled_orbital": {"eV": 1.33, "percent_on_the_guest": 36}, "lowest_empty_orbital": {"eV": 6.11, "percent_on_the_guest": 57}}, "-2": {"nearest_atoms_Å": {"O": [1.98], "N": [2.06, 2.09, 2.1]}, "guest_off_its_site_Å": 0.27, "largest_move_of_a_host_atom_Å": 0.79, "the_cell's_moment_μB": 3, "moment_on_the_guest_μB": 2.31, "highest_filled_orbital": {"eV": 2.31, "percent_on_the_guest": 40}, "lowest_empty_orbital": {"eV": 7.94, "percent_on_the_guest": 63}}, "-3": {"nearest_atoms_Å": {"N": [2.04, 2.16, 2.22], "O": [2.09], "Si": [2.36]}, "guest_off_its_site_Å": 0.7, "largest_move_of_a_host_atom_Å": 1.42, "the_cell's_moment_μB": 2, "moment_on_the_guest_μB": 1.49, "highest_filled_orbital": {"eV": 2.72, "percent_on_the_guest": 42}, "lowest_empty_orbital": {"eV": 7.17, "percent_on_the_guest": 44}}, "-4": {"nearest_atoms_Å": {"O": [2.08], "N": [2.09, 2.23, 2.34], "Si": [2.2]}, "guest_off_its_site_Å": 0.75, "largest_move_of_a_host_atom_Å": 1.52, "the_cell's_moment_μB": 1, "moment_on_the_guest_μB": 0.82, "highest_filled_orbital": {"eV": 3.27, "percent_on_the_guest": 46}, "lowest_empty_orbital": {"eV": 7.87, "percent_on_the_guest": 51}}}}}, "structure": {"host": {"relaxed_in": "r²SCAN", "relaxed_by": "our DFT code", "cell": {"a": 8.885, "b": 5.501, "c": 4.856}, "sites": [["Si", "8b", 0.1768, 0.1507, 0], ["O", "4a", 0, 0.2111, 0.0515], ["N", "8b", 0.2182, 0.1241, 0.6551]], "starting_structure": "a measured one from the Crystallography Open Database"}, "defect_in_r²SCAN": {"supercell_vectors_Å": [[8.885, -5.501, 0.0], [-8.885, -5.501, 0.0], [0.0, -5.501, -9.712]], "the_16_nearest_atoms_from_the_guest_by_charge_Å": {"+1": [["O", -1.7, 0.55, 0.34], ["N", 1.28, 1.13, 0.78], ["N", 0.68, -0.36, -1.74], ["N", 0.46, -1.72, 0.75], ["Si", 0.14, -1.8, 2.45], ["Si", 1.52, 0.97, -2.46], ["Si", 1.53, 0.93, 2.5], ["Si", 1.52, 2.67, -0.03], ["Si", 0.17, -1.85, -2.45], ["N", 1.06, 2.43, -1.67], ["Si", -3.2, -0.1, 0.01], ["N", 0.54, -0.29, 3.17], ["Si", 1.44, -2.91, -0.04], ["O", -1.4, -2.02, -2.14], ["N", 1.05, -3.09, -1.69], ["O", -1.43, -2.08, 2.7]], "0": [["O", -1.64, 0.65, 0.73], ["N", 1.29, 1.17, 0.85], ["N", 0.88, -0.33, -1.71], ["N", 0.49, -1.7, 0.82], ["Si", 0.32, -1.78, -2.39], ["Si", 0.21, -1.73, 2.52], ["Si", -3.06, 0.05, 0.19], ["Si", 1.65, 1.02, -2.38], ["O", -1.27, -1.92, -2.05], ["Si", 1.57, 2.67, 0.06], ["Si", 1.59, 0.99, 2.52], ["N", 1.15, 2.48, -1.59], ["Si", 1.52, -2.83, 0.05], ["N", 0.65, -0.24, 3.26], ["N", -3.23, -0.13, -1.52], ["N", 1.16, -3.05, -1.62]], "-1, not settled": [["N", 0.51, -1.67, 0.96], ["O", -1.55, 0.6, 1.12], ["N", 1.29, 1.18, 0.98], ["N", 1.2, -0.33, -1.59], ["O", -1.11, -1.67, -1.81], ["Si", 0.49, -1.68, -2.24], ["Si", -2.93, 0.15, 0.44], ["Si", 1.78, 1.06, -2.25], ["Si", 1.61, 2.66, 0.21], ["N", 1.18, 2.5, -1.46], ["Si", 0.24, -1.67, 2.63], ["Si", 1.56, -2.77, 0.21], ["Si", 1.62, 1.02, 2.62], ["N", -3.13, -0.01, -1.29], ["N", 0.72, -0.21, 3.41], ["N", 1.21, -3.02, -1.46]], "-2, not settled": [["N", 1.07, -0.26, -1.68], ["O", -1.37, 0.54, 1.41], ["N", 0.65, -1.73, 0.93], ["N", 1.5, 1.23, 0.94], ["Si", -2.58, 0.08, 0.43], ["Si", 0.6, -1.72, -2.29], ["O", -1.0, -2.03, -2.04], ["Si", 0.43, -1.67, 2.59], ["Si", 1.88, 1.05, -2.26], ["N", -2.87, -0.09, -1.34], ["Si", 1.82, 2.67, 0.19], ["Si", 1.73, -2.77, 0.19], ["N", 1.44, 2.55, -1.5], ["Si", 1.81, 1.04, 2.56], ["N", 0.92, -0.21, 3.37], ["N", -3.04, -1.5, 1.04]], "-3": [["N", 0.98, -0.16, -1.78], ["O", -1.3, -0.01, 1.69], ["N", 0.97, -1.69, 0.89], ["N", 1.61, 1.22, 0.87], ["Si", -2.28, -0.01, 0.23], ["Si", 0.67, -1.68, -2.37], ["Si", 0.68, -1.7, 2.52], ["O", -0.91, -2.1, -2.19], ["N", -2.82, -0.15, -1.56], ["Si", 1.95, 1.05, -2.35], ["Si", 1.94, 2.66, 0.1], ["Si", 1.99, 1.05, 2.47], ["N", -2.88, -1.56, 0.82], ["Si", 1.94, -2.77, 0.1], ["N", 1.61, 2.58, -1.6], ["N", 1.15, -0.21, 3.3]], "-4": [["N", 0.92, -0.27, -1.86], ["O", -1.29, -0.15, 1.67], ["Si", -2.18, -0.21, 0.06], ["N", 0.98, -1.82, 0.78], ["N", 1.93, 1.08, 0.76], ["Si", 0.66, -1.79, -2.43], ["Si", 0.71, -1.82, 2.4], ["Si", 1.94, 0.9, -2.42], ["Si", 2.05, 2.53, 0.0], ["Si", 2.09, 0.91, 2.38], ["N", -2.86, -0.37, -1.7], ["N", -2.79, -1.75, 0.72], ["O", -0.9, -2.29, -2.36], ["N", 1.66, 2.45, -1.7], ["N", 1.2, -0.34, 3.2], ["Si", 1.93, -2.91, 0.01]]}}}, "notes": {"on all the methods": ["Charges from +3 to −5 were calculated, in a supercell of 80 atoms whose images lie 10.4 Å apart. There, at one mean-value k-point, away from Γ, VASP relaxed 140 defect structures with PBEsol, and then, with r²SCAN, the best at each charge that the defect held. A relaxation stops, often at its first step in the second functional, once it is predicted to gain under 4 meV more in the first or 8 meV in the second (16 after its first step), and that gain is counted. One that runs out of steps may have up to 50 meV left. The size correction (after Kumagai and Oba) uses a static permittivity of 5.4 to 6.5 by axis. Of the structures in PBEsol, 60 began from random distortions, at charges of +2, +1, 0, −1, −2, −3 and −4. Where PBEsol left other forms near the best there, the lowest few were relaxed in r²SCAN too. Last, nine in PBEsol began from the best structure of a nearby charge. That stage found no clearly lower state that is counted. Since the first supercell's size can decide between close structures, one more of them, at a charge of −1, was relaxed in r²SCAN in a larger one too. No clearly lower state came of that.", "Only the nearest neighbours are listed, so longer bonds may be left out.", "Every value leaves out spin–orbit coupling, which in r²SCAN hardly changes the host's gap.", "The host was relaxed with its symmetry kept. On a coarser k-mesh that both codes took, VASP's gap with the supercell's PAW files differs from our DFT code's in HSE06 by +0.005 eV (+0.1%), and in DD-RSH-CAM by +0.015 eV (+0.2%).", "DD-RSH-CAM's share of exact exchange comes from the electronic permittivity in r²SCAN, and wasn't made self-consistent. Fitted to the screening in the random-phase approximation on r²SCAN's bands, its inverse range is 1.41 Å⁻¹.", "The search can still miss a lower structure. In 91 settled defects of a random sample, twelve further random starting structures at each charge that they held lowered the least energy at some Fermi level by over 0.1 eV in 11, in r²SCAN's first supercell. The median of those falls was 0.4 eV (17% of the gap), and the largest 1.9 eV. Counting unstable charges too, 27 of 424 states fell by over 0.1 eV. This record's values include no such further random structures.", "To scale any error here, 0.1 eV is 1.5% of this crystal's gap in HSE06. The tests and other runs of ours that the methods' notes cite mostly used earlier builds of the programs."], "on r²SCAN": ["Aligned by the mean electrostatic potential, HSE06's valence-band top lies 0.72 eV below r²SCAN's, and its conduction-band bottom 0.27 eV above r²SCAN's, whose gap is 5.63 eV with the supercell's settings. Unless it is said below, a deep level stays put while those edges move, so its depth changes by that edge's shift.", "With r²SCAN, VASP also relaxed the states that are stable or nearly so in a larger supercell, of 160 atoms whose images lie 13.2 Å apart, and corrected them likewise. That changed their energies by −0.02 eV at +1, +0.02 eV at 0, +0.11 eV at −1, −0.03 eV at −2, −0.07 eV at −3 and −0.10 eV at −4. One more state was run in that cell, but at a charge of +2, a carrier that was held in the first cell didn't stay localised there by our test, which can be too strict, so its energy is less sure. The results include those changes, while the structures and the relaxation that follows a capture are the first cell's. Any other charge takes the change of the nearest one that was repeated. Counting from the valence-band top, the first cell alone gave (+1/0) at 1.63 eV; (0/−1) at 2.97 eV; (−1/−2) at 4.48 eV; (−2/−3) at 5.12 eV; (−3/−4) at 6.02 eV. A still larger cell might move (−1/−2) and the formation energy by up to as much again, either way.", "At a charge of −1, it has 3 N at 1.99 to 2.02 Å and 1 O at 2.00 Å, where Si had 1 O at 1.62 Å and 3 N at 1.72 Å, and lies 0.4 Å off the site, and one O atom has moved 0.7 Å away from the defect's site. At a charge of −2, with one unpaired electron and 81% of the atoms' spin on one Rh, it has 3 N at 2.00 to 2.16 Å and 1 O at 2.04 Å, where Si had 1 O at 1.62 Å and 3 N at 1.72 Å, and lies 0.6 Å off the site, and one O atom has moved 1.0 Å away from the defect's site. At a charge of 0, with one unpaired electron and 65% of the atoms' spin on one Rh, it has 1 O at 1.91 Å and 3 N at 1.95 Å, where Si had 1 O at 1.62 Å and 3 N at 1.72 Å, and lies 0.3 Å off the site. At a charge of +1, it has 1 O at 1.82 Å and 3 N at 1.88 to 1.93 Å, where Si had 1 O at 1.62 Å and 3 N at 1.72 Å. At a charge of −3, with two unpaired electrons and 78% of the atoms' spin on one Rh, it has 3 N at 2.04 to 2.20 Å, 1 O at 2.13 Å and 1 Si at 2.30 Å, where Si had 1 O at 1.62 Å and 3 N at 1.72 Å, and lies 0.7 Å off the site, and one O atom has moved 1.4 Å away from the defect's site.", "At a charge of 0 the defect can capture an electron from the conduction-band bottom, which frees 3.55 eV. The atoms then move, by 3.5 amu^½ Å in mass-weighted distance, and give 0.91 eV to phonons, so the emission peaks at 2.65 eV. Of that relaxation, 0.28 eV is the correction for the cell's size, mostly for the ions' polarisation beyond it. The motion and its forces are only those within the cell. By the forces that set off that motion, the phonons' mean energy is 82 meV. That makes the band 0.64 eV wide at half its height in the cold, and 0.67 eV at 300 K. The two states' parabolas cross 1.9 eV up, which is the classical barrier to capture without light. Any error in HSE06's gap passes into these energies. Stiff modes rule the phonons' mean energy, and far softer ones the atoms' motion, so that Huang–Rhys factor can't be trusted. This isn't the light of a transition within Rh's own d or f shells, which wasn't calculated. The electron is taken from its band's edge, though by this method it first traps itself in this crystal, by perhaps 0.17 eV, which would lower the zero-phonon line by as much. In our tests of an earlier version of this method in GaN, emission peaks were 0.15 to 0.9 eV too low, or 4 to 26% of its gap.", "Where Rh has a partly filled d or f shell, its levels are less sure, since r²SCAN misplaces such a shell. The spin isn't settled, since in the first supercell, with two unpaired electrons the charge of −1 lies only about 0.06 eV higher than with none; and with three unpaired electrons the charge of −2 lies only about 0.14 eV higher than with one.", "With the Fermi level at the valence-band top, the formation energy is 32.87 eV at a charge of −5. By these runs that charge is never stable, and in a larger cell the defect may not keep it.", "No formation energy is given at a charge of +3, where the spin that lay lowest in PBEsol had some of its charge in a band, so that the one that was kept may be an excited state.", "N₂ and O₂ are taken as no richer than at 1000 K and 1 bar, and all else is at 0 K. With the Fermi level less than 0.33 eV below the conduction-band bottom its energy is below zero, so it would form until it had pushed the Fermi level back.", "The supercell's shape and volume were held, and the strain around this Rh reaches its images, so the formation energies may be too high or too low.", "The size correction reaches 4.6 eV in the first supercell, so the energy at a charge of −3 and −4 is less sure. Its structure at a charge of −4 isn't described here, and may differ by bonds that are broken or made. HSE06 often makes so wide a gap too narrow, by a few tenths of an eV or, in the widest, by over 2 eV, so levels may lie further from one edge or both than is given, and one just inside the true gap may be missed. The edges' error also passes into the formation energies of charged states, and of those with a shallow or localised carrier.", "The chemical potentials rest on energies at 0 K in r²SCAN, by our DFT code, of the elements, the host and any competing phases, each relaxed within its symmetry and searched for lower magnetic states in small cells. Those phases were picked from lists of known and predicted crystals by earlier calculations and learned potentials' estimates, so one may have been missed. Unmeasured cells that seem to be only the host with a little of the guest weren't counted.", "The potentials depend on a compound of which our lists have no measured structure. If it isn't really so stable, the defect would usually cost less."], "on HSE06": ["Our DFT code then relaxed the perfect cell and 14 of the defect's structures in HSE06, on the same lattice. The perfect cell's atoms hardly moved. The valence-band top and the gap of 6.60 eV are HSE06's by our DFT code for the crystal's own cell, whose atoms were relaxed likewise, but on a k-mesh and with its symmetry kept. That narrowed the gap by 0.02 eV.", "At each structure's end our DFT code searched for a lower electronic state, with the net spin free. The atoms were held in that search, so it can miss a state that is lower only once they have moved. For the states that count it found none more than 0.03 eV lower.", "At a charge of −2 the defect was also relaxed from the structure and spin that it has in DD-RSH-CAM, which gave no clearly lower state that it holds tightly.", "With r²SCAN, VASP also relaxed the states that are stable or nearly so in a larger supercell, of 160 atoms whose images lie 13.2 Å apart, and corrected them likewise. That changed their energies by −0.02 eV at +1, +0.02 eV at 0, +0.11 eV at −1, −0.03 eV at −2, −0.07 eV at −3 and −0.10 eV at −4. One more state was run in that cell, but at a charge of +2, a carrier that was held in the first cell didn't stay localised there by our test, which can be too strict, so its energy is less sure. HSE06 wasn't run in that cell, and its energies at those charges are given the same changes. A still larger cell might move a level by up to as much again, either way. Any other charge takes the change of the nearest one that was repeated.", "As the Fermi level rises through the gap, the defect's charge goes from +1 to 0, then −1, then −2, then −3, then −4. (+1/0) lies 1.34 eV above the valence-band top and 5.26 eV below the conduction-band bottom. (0/−1) lies 2.75 eV above the valence-band top and 3.85 eV below the conduction-band bottom. (−1/−2) lies 4.14 eV above the valence-band top and 2.45 eV below the conduction-band bottom. (−2/−3) lies 5.20 eV above the valence-band top and 1.40 eV below the conduction-band bottom. (−3/−4) lies 5.90 eV above the valence-band top and 0.69 eV below the conduction-band bottom.", "Counting from the valence-band top, the study from r²SCAN's energies, in HSE06's gap of 6.62 eV on r²SCAN's structure, has (+1/0) at 1.67 eV; (0/−1) at 3.06 eV; (−1/−2) at 4.33 eV; (−2/−3) at 5.08 eV; (−3/−4) at 6.00 eV.", "At a charge of −1, it has 1 O at 1.96 Å and 3 N at 1.97 to 2.00 Å, where Si had 1 O at 1.62 Å and 3 N at 1.72 Å, and lies 0.4 Å off the site, and one O atom has moved 0.7 Å away from the defect's site. At a charge of 0, with one unpaired electron and 58% of the atoms' spin on one Rh, it has 1 O at 1.88 Å and 3 N at 1.92 Å, where Si had 1 O at 1.62 Å and 3 N at 1.72 Å, and lies 0.3 Å off the site. At a charge of −2, with one unpaired electron and 75% of the atoms' spin on one Rh, it has 1 O at 1.99 Å and 3 N at 2.00 to 2.14 Å, where Si had 1 O at 1.62 Å and 3 N at 1.72 Å, and lies 0.5 Å off the site, and one O atom has moved 0.9 Å away from the defect's site. At a charge of +1, it has 1 O at 1.79 Å and 3 N at 1.85 to 1.91 Å, where Si had 1 O at 1.62 Å and 3 N at 1.72 Å. At a charge of −3, with two unpaired electrons and 68% of the atoms' spin on one Rh, it has 3 N at 2.03 to 2.19 Å, 1 O at 2.10 Å and 1 Si at 2.32 Å, where Si had 1 O at 1.62 Å and 3 N at 1.72 Å, and lies 0.7 Å off the site, and one O atom has moved 1.4 Å away from the defect's site.", "The defect's own relaxation in HSE06 gained 0.06 eV at +3, 0.10 eV at +2, 0.06 eV at +1, 0.05 eV at 0, 0.04 eV at −1, 0.16 eV at −2, 0.04 eV at −3, 0.01 eV at −4 and 0.02 eV at −5.", "At a charge of 0 the defect can capture an electron from the conduction-band bottom, which frees 3.85 eV. The atoms then move, by 3.3 amu^½ Å in mass-weighted distance, and give 0.99 eV to phonons, so the emission peaks at 2.85 eV. Of that relaxation, 0.28 eV is the correction for the cell's size, mostly for the ions' polarisation beyond it. The motion and its forces are only those within the cell. By the forces that set off that motion, the phonons' mean energy is 88 meV. That makes the band 0.70 eV wide at half its height in the cold, and 0.72 eV at 300 K. The two states' parabolas cross 2.0 eV up, which is the classical barrier to capture without light. Any error in HSE06's gap passes into these energies. Stiff modes rule the phonons' mean energy, and far softer ones the atoms' motion, so that Huang–Rhys factor can't be trusted. This isn't the light of a transition within Rh's own d or f shells, which wasn't calculated. This hybrid's light, as it's calculated here, wasn't checked against measurement.", "Where Rh has a partly filled d or f shell, its levels are less sure, since its starting structures and spins come from semilocal functionals, and a hybrid too can misplace such a shell.", "HSE06 often makes so wide a gap too narrow, by a few tenths of an eV or, in the widest, by over 2 eV, so levels may lie further from one edge or both than is given, and one just inside the true gap may be missed."], "on DD-RSH-CAM": ["Our DFT code then relaxed the perfect cell and 13 of the defect's structures in DD-RSH-CAM, on the same lattice. The perfect cell's atoms moved by up to 0.09 Å, which gained 0.27 eV, and the defect's structures were given the same moves beforehand. The valence-band top and the gap of 8.13 eV are DD-RSH-CAM's by our DFT code for the crystal's own cell, whose atoms were relaxed likewise, but on a k-mesh and with its symmetry kept. That narrowed the gap by 0.09 eV. DD-RSH-CAM's share of exact exchange falls from 100% at short range to 31% at long range, which is the inverse of the crystal's electronic permittivity, and is half way between at 0.3 Å.", "At a charge of +3 the last holes include some on the host's atoms, up to 6.7 Å from the guest. Their level of 0.33 eV is hardly deeper, if at all, than that of a hole in the perfect crystal, which we estimate at 0.81 eV. So that charge isn't counted. Whether a charge more positive than +1 is stable isn't known.", "At each structure's end our DFT code searched for a lower electronic state, with the net spin free. The atoms were held in that search, so it can miss a state that is lower only once they have moved. For the states that count it found none more than 0.03 eV lower.", "With r²SCAN, VASP also relaxed the states that are stable or nearly so in a larger supercell, of 160 atoms whose images lie 13.2 Å apart, and corrected them likewise. That changed their energies by −0.02 eV at +1, +0.02 eV at 0, +0.11 eV at −1, −0.03 eV at −2, −0.07 eV at −3 and −0.10 eV at −4. One more state was run in that cell, but at a charge of +2, a carrier that was held in the first cell didn't stay localised there by our test, which can be too strict, so its energy is less sure. DD-RSH-CAM wasn't run in that cell, and its energies at those charges are given the same changes. A still larger cell might move a level by up to as much again, either way. Any other charge takes the change of the nearest one that was repeated.", "As the Fermi level rises through the gap, the defect's charge seems to go from +3 to +1, then 0, then −1, then −2, then −3, then −4. (+3/+1) isn't settled, and came out 0.33 eV above the valence-band top and 7.80 eV below the conduction-band bottom. It takes more than one electron at once (negative U), and there the charge +2 lies 0.11 eV higher. (+1/0) lies 1.90 eV above the valence-band top and 6.22 eV below the conduction-band bottom. (0/−1) lies 3.49 eV above the valence-band top and 4.63 eV below the conduction-band bottom. (−1/−2) lies 4.85 eV above the valence-band top and 3.27 eV below the conduction-band bottom. (−2/−3) lies 6.56 eV above the valence-band top and 1.57 eV below the conduction-band bottom. (−3/−4) lies 7.13 eV above the valence-band top and 1.00 eV below the conduction-band bottom.", "Counting from the valence-band top, the study from r²SCAN's energies, in HSE06's gap of 6.6 eV, has (+1/0) at 1.67 eV; (0/−1) at 3.06 eV; (−1/−2) at 4.33 eV; (−2/−3) at 5.08 eV; (−3/−4) at 6.00 eV. That puts (+1/0) 4.95 eV, (0/−1) 3.55 eV, (−1/−2) 2.28 eV, (−2/−3) 1.53 eV and (−3/−4) 0.62 eV below HSE06's conduction-band bottom.", "At a charge of −1, it has 1 O at 1.94 Å and 3 N at 1.96 to 2.00 Å, where Si had 1 O at 1.61 Å and 3 N at 1.72 Å, and lies 0.4 Å off the site. At a charge of 0, with one unpaired electron and 63% of the atoms' spin on one Rh, it has 1 O at 1.86 Å and 3 N at 1.91 Å, where Si had 1 O at 1.61 Å and 3 N at 1.72 Å. At a charge of −2, with three unpaired electrons and 77% of the atoms' spin on one Rh, it has 1 O at 1.98 Å and 3 N at 2.06 to 2.10 Å, where Si had 1 O at 1.61 Å and 3 N at 1.72 Å, and lies 0.3 Å off the site, and one O atom has moved 0.8 Å away from the defect's site. At a charge of +1, it has 1 O at 1.77 Å and 3 N at 1.83 to 1.89 Å, where Si had 1 O at 1.61 Å and 3 N at 1.72 Å. At a charge of −3, with two unpaired electrons and 74% of the atoms' spin on one Rh, it has 3 N at 2.04 to 2.22 Å, 1 O at 2.09 Å and 1 Si at 2.36 Å, where Si had 1 O at 1.61 Å and 3 N at 1.72 Å, and lies 0.7 Å off the site, and one O atom has moved 1.4 Å away from the defect's site.", "The defect's own relaxation in DD-RSH-CAM gained 0.80 eV at +3, 0.23 eV at +2, 0.11 eV at +1, 0.08 eV at 0, 0.09 eV at −1, 0.07 eV at −2, 0.14 eV at −3, 0.10 eV at −4 and 0.12 eV at −5.", "At a charge of 0 the defect can capture an electron from the conduction-band bottom, which frees 4.63 eV. The atoms then move, by 3.1 amu^½ Å in mass-weighted distance, and give 1.09 eV to phonons, so the emission peaks at 3.55 eV. Of that relaxation, 0.29 eV is the correction for the cell's size, mostly for the ions' polarisation beyond it. The motion and its forces are only those within the cell. By the forces that set off that motion, the phonons' mean energy is 93 meV. That makes the band 0.75 eV wide at half its height in the cold, and 0.77 eV at 300 K. The two states' parabolas cross 2.9 eV up, which is the classical barrier to capture without light. Any error in DD-RSH-CAM's gap passes into these energies. Stiff modes rule the phonons' mean energy, and far softer ones the atoms' motion, so that Huang–Rhys factor can't be trusted. This isn't the light of a transition within Rh's own d or f shells, which wasn't calculated. This hybrid's light, as it's calculated here, wasn't checked against measurement.", "Where Rh has a partly filled d or f shell, its levels are less sure, since its starting structures and spins come from semilocal functionals, and a hybrid too can misplace such a shell.", "In our tests on oxides of Zn, Cd or main-group metals, DD-RSH-CAM's gap was usually wider than the measured one, in nine of them by 0.7 eV on average. So this gap may be too wide, and levels may lie nearer one edge or both than is given.", "The search can miss holes that are trapped on separate anions, and the hybrid was given a further start for them only where its notes say so, on one choice of atoms. So a state with several holes may lie lower than any here, by some tenths of an eV or more, which would move or add levels on the valence band's side."]}, "run_times": ["HSE06 single point, with a search for lower states, in our DFT code, 2 runs (80 atoms): 199 to 230 s each on 8 vCPUs (AMD EPYC).", "HSE06 relaxation, with a search for lower states, in our DFT code, 15 runs (80 atoms): 94 to 1,303 s each on 8 vCPUs (AMD EPYC, Intel Xeon).", "HSE06 band edges of the host in our DFT code (10 atoms): 11 s on 16 vCPUs (AMD EPYC).", "HSE06 relaxation of the host's own cell in our DFT code (10 atoms): 100 s on 8 vCPUs (Intel Xeon).", "HSE06 band edges of the host in our DFT code (10 atoms): 27 s on 8 vCPUs (Intel Xeon).", "DD-RSH-CAM single point, with a search for lower states, in our DFT code, 2 runs (80 atoms): 254 to 337 s each on 8 vCPUs (AMD EPYC).", "DD-RSH-CAM relaxation, with a search for lower states, in our DFT code, 14 runs (80 atoms): 207 to 2,088 s each on 8 vCPUs (AMD EPYC).", "DD-RSH-CAM band edges of the host in our DFT code (10 atoms): 16 s on 16 vCPUs (AMD EPYC).", "DD-RSH-CAM relaxation of the host's own cell in our DFT code (10 atoms): 52 s on 8 vCPUs (AMD EPYC).", "DD-RSH-CAM band edges of the host in our DFT code (10 atoms): 79 s on 8 vCPUs (Intel Xeon).", "HSE06 single point of a reference in our DFT code, 2 runs (1 to 2 atoms): 11 to 18 s each on 8 vCPUs (AMD EPYC).", "r²SCAN single point, with a search for lower states, in our DFT code, 7 runs (80 atoms): 37 to 123 s each on 8 vCPUs (AMD EPYC, Intel Xeon).", "r²SCAN single point of a reference in our DFT code, 2 runs (1 to 2 atoms): 3 s each on 8 vCPUs (AMD EPYC).", "G₀W₀ of the host in our DFT code (10 atoms): 10 s on 16 vCPUs (AMD EPYC).", "G₀W₀ of a doped supercell in our DFT code, 2 runs (80 atoms): 55 to 57 s each on 16 vCPUs (AMD EPYC)."]}